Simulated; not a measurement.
{"formula": "Rb3ScF6", "space_group": "Fm-3m", "property": "elastic stiffness", "method": {"name": "r²SCAN, from the stresses under strains of about 1% with the atoms relaxed, at 0 K", "program": "dft", "known_error": "In our tests of r²SCAN on semiconductors and insulators without moments, the bulk modulus was typically 6% from the measured one (167 crystals), and the shear modulus 4%, mostly too high (57)."}, "notes": ["The constants are the independent ones, in Voigt's notation.", "The remaining notes are on the crystal's structure and ground state.", "The gap of a halide in r²SCAN is typically 25 to 35% too narrow, by our tests."], "structure": {"cell": {"a": 9.254}, "sites": [["Rb", "4a", 0, 0, 0], ["Rb", "8c", 0.25, 0.25, 0.25], ["Sc", "4b", 0.5, 0.5, 0.5], ["F", "24e", 0.2828, 0, 0]], "relaxed_in": "r²SCAN", "starting_structure": "a calculated one from the Open Quantum Materials Database"}, "values": {"bulk_modulus_GPa": null, "shear_modulus_GPa": null, "young_modulus_GPa": null, "poisson_ratio": null, "elastically_stable": false, "elastic_constants_GPa": {"C11": 84.4, "C12": 10.7, "C44": -8.3}, "density_g_per_cm3": 3.48}, "ground_state": {"method": "r²SCAN", "program": "dft", "energy_above_hull_meV_per_atom": 30, "magnetic_order": "none"}, "notes_on_the_results": {"notes": ["The crystal is mechanically unstable, and has no moduli: the strain ε₆ lowers its energy.", "The remaining notes are on the crystal's structure and ground state.", "The crystal lies 30 meV per atom above another structure of this formula, one built by analogy with a form of Na₃ScF₆, in space group P2_1/c."]}, "run_times": {"this_property": ["r²SCAN relaxation in a fixed cell for the elastic constants, 2 runs (10 atoms, 5×5×5 k-mesh, 5 steps): 9 to 14 s each on 16 vCPUs (AMD EPYC).", "r²SCAN relaxation in a fixed cell for the elastic constants (10 atoms, 5×5×5 k-mesh, 1 step): 8 s on 4 vCPUs (AMD EPYC).", "Together these used 6.7 vCPU-minutes."]}}